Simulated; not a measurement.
{"formula": "BaCa2Ti2O7", "space_group": "I4/mmm", "property": "spin–orbit splittings at the band edges", "method": {"name": "r²SCAN with spin–orbit coupling", "program": "dft", "known_error": "In our tests on 11 semiconductors with no atom heavier than tellurium, r²SCAN's split-off energies were typically 5% under the measured ones (in Carrier and Wei, arXiv:cond-mat/0403409), while its gaps are usually too narrow, and its spin splittings have had only one test against measurement (Sakano et al., arXiv:1205.3005)."}, "notes": ["The bands, and so the gap, were made self-consistent with spin–orbit coupling, with no atom moved.", "The crystal has an inversion, which with time reversal keeps every level twofold, so no band's spins are split.", "Coordinates of k are in the reciprocal axes of the conventional cell.", "The remaining notes are on the crystal's structure and ground state.", "The gap in r²SCAN is typically 20 to 30% too narrow, by our tests."], "structure": {"cell": {"a": 3.914, "c": 19.777}, "sites": [["Ba", "2a", 0, 0, 0], ["Ca", "4e", 0, 0, 0.1855], ["Ti", "4e", 0, 0, 0.3945], ["O", "2b", 0, 0, 0.5], ["O", "4e", 0, 0, 0.2989], ["O", "8g", 0, 0.5, 0.1052]], "relaxed_in": "r²SCAN", "starting_structure": "a calculated one, made by putting other elements into a structure from the Materials Project or the Crystallography Open Database and relaxing it with the learned potential PET-OMat"}, "values": {"r²SCAN_gap_without_the_coupling_eV": 2.16, "r²SCAN_gap_with_the_coupling_eV": 2.16, "valence_top_at": "near k = (0.5, 0.5, 0.01)", "conduction_bottom_at": "Γ", "valence_spin_splitting_meV": 0, "valence_spin_splitting_coefficient_α_eV_Å": 0, "conduction_spin_splitting_meV": 0, "conduction_spin_splitting_coefficient_α_eV_Å": 0}, "ground_state": {"method": "r²SCAN", "program": "dft", "energy_above_hull_meV_per_atom": 26, "magnetic_order": "none"}, "notes_on_the_results": {"notes": ["Without the coupling, neither edge is a threefold level that lies clear of the other bands, so no split-off energy is given."]}, "run_times": {"this_property": ["r²SCAN+SOC single point with band energies (12 atoms, 64 k-points, with a search for the band edges over many further k-points): 15 s on 16 vCPUs (AMD EPYC)."]}}